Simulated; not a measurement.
{"formula": "Ag15ZnIn4", "space_group": "P4/mmm", "property": "electric field gradients and quadrupole couplings", "method": {"name": "r²SCAN", "program": "dft", "known_error": "In our tests on 74 crystals, 83 quadrupole couplings of various elements lay typically 10% from the measured ones, and within 25% four times in five, though small ones can be far off."}, "notes": ["Spin–orbit coupling is left out, which can move the gradients at and beside In. In our tests it moved some heavy elements' by next to nothing, and Bi's in Bi₂Se₃ by over half."], "caution": "Some of these results are doubtful; see the notes after them.", "structure": {"cell": {"a": 4.167, "c": 20.718}, "sites": [["Ag", "1a", 0, 0, 0], ["Ag", "2e", 0, 0.5, 0.5], ["Ag", "2g", 0, 0, 0.1942], ["Ag", "2g", 0, 0, 0.3981], ["Ag", "4i", 0, 0.5, 0.0926], ["Ag", "4i", 0, 0.5, 0.296], ["Zn", "1c", 0.5, 0.5, 0], ["In", "2h", 0.5, 0.5, 0.1942], ["In", "2h", 0.5, 0.5, 0.3978]], "relaxed_in": "r²SCAN", "starting_structure": "a calculated one from the Alexandria database"}, "values": {"sites": null}, "ground_state": {"method": "r²SCAN", "program": "dft", "energy_above_hull_meV_per_atom": 15, "magnetic_order": "none"}, "notes_on_the_results": {"notes": ["The gradients are for atoms at rest. Vzz is the tensor's principal value of largest size, in 10²¹ V/m², and η its asymmetry. C_Q is the size of eQVzz/h, for ¹¹⁵In, which has spin 9/2 and Q = +772 mb (Stone, IAEA, INDC(NDS)-0833, 2021). A site's number counts its element's sites in the structure's order. None is given as a value, since a gradient at In didn't settle.", "The gradient at In1 didn't settle, since its Vzz of about −0.01 changes by 0.40 on a coarser mesh of k-points.", "The gradient at In2 didn't settle, since its Vzz of about −0.53 changes by 0.20 on a coarser mesh of k-points.", "Vzz at other sites: Ag1 −2.18, Ag2 −2.92, Ag3 −3.06, Ag4 −3.27, Ag5 −3.42, Ag6 −2.86, Zn +0.71.", "At another element's site that isn't called unsure, a coarser mesh of k-points may change the gradient by up to a quarter, or by 0.04 × 10²¹ V/m² where it is small."]}, "run_times": {"this_property": ["r²SCAN single point with electric field gradients, 2 runs (20 atoms): 36 s (288 k-points) and 41 s (512 k-points) on 16 vCPUs (Intel Xeon)."]}}